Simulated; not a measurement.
{"formula": "Mg2CdZn2Se5", "space_group": "Imm2", "property": "band gap under pressure", "method": {"name": "r²SCAN+rVV10, from cells of slightly less and more volume with the shape and atoms relaxed, at 0 K", "program": "dft", "known_error": "In our tests of r²SCAN on nine mostly stiff crystals without moments, the gap's dE/d ln V was on average 1.0 eV from the measured one and its dE/dP 7 meV per GPa, though a soft crystal's error per GPa can be many times that."}, "notes": ["The remaining notes are on the crystal's structure and ground state.", "The gap in r²SCAN+rVV10 is typically 20 to 30% too narrow, by our tests."], "structure": {"cell": {"a": 4.117, "b": 20.597, "c": 5.889}, "sites": [["Mg", "4d", 0, 0.2003, 0], ["Cd", "2a", 0, 0, 0.0048], ["Zn", "4d", 0, 0.4004, 0.0012], ["Se", "2b", 0, 0.5, 0.2264], ["Se", "4d", 0, 0.1029, 0.2706], ["Se", "4d", 0, 0.3035, 0.2442]], "relaxed_in": "r²SCAN+rVV10", "starting_structure": "a calculated one, made by putting other elements into a structure from the Materials Project or the Crystallography Open Database and relaxing it with the learned potential PET-OMat"}, "values": {"gap_slope_with_pressure_meV_per_GPa": 56.0, "gap_slope_with_log_volume_eV": -3.22, "least_direct_gap_slope_with_log_volume_eV": -3.28, "hydrostatic_bulk_modulus_GPa": 57.5}, "ground_state": {"method": "r²SCAN+rVV10", "program": "dft", "energy_above_hull_meV_per_atom": 21, "band_gap_eV": 1.95, "magnetic_order": "none"}, "notes_on_the_results": {"notes": ["With 2% less and more volume (steps of 0.02 in ln V), and the shape and atoms relaxed, the pressure changes by +1.20 and −1.10 GPa, which is a bulk modulus of 57.5 GPa. Each 1% of volume changes a by 0.36%, b by 0.35% and c by 0.29%.", "The r²SCAN+rVV10 gap changes by +65 meV when squeezed and by −64 meV when stretched, so dE/d ln V is −3.22 eV and dE/dP is 56.0 meV per GPa.", "The least direct gap changes by +66 meV when squeezed and by −65 meV when stretched, so its dE/d ln V is −3.28 eV and its dE/dP is 57.0 meV per GPa."]}, "run_times": {"this_property": ["r²SCAN+rVV10 relaxation in a fixed cell, 3 runs (10 atoms, 160 k-points): from 95 s (3 steps) to 7.4 min (4 steps) on 4 vCPUs, summing to 11 min.", "r²SCAN+rVV10 relaxation in a fixed cell, 3 runs (10 atoms, 160 k-points): from 17 s (1 step) to 60 s (3 steps) on 16 vCPUs (AMD EPYC), summing to 95 s.", "r²SCAN+rVV10 single point with band energies, 3 runs (10 atoms, 40 k-points, bands at 39 k-points): 26 to 42 s each on 4 vCPUs, summing to 97 s.", "Together these used 77 vCPU-minutes."]}}